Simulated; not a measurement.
{"formula": "Mg3Ni4Ga", "space_group": "I4/mmm", "property": "magnetic moments under pressure", "method": {"name": "r²SCAN, from cells of slightly less and more volume with the shape and atoms relaxed, at 0 K", "program": "dft", "known_error": "In our tests of r²SCAN on three strongly magnetic metals, the net moment's fall with pressure was within 12% of the measured one in two of them, but three times too small in YFe₂, and in 29 crystals whose d ln m/d ln V was 1 or more, another meta-GGA found no magnetic order in half, and typically differed by a factor of two in the rest."}, "caution": "Some of these results are doubtful; see the notes after them.", "values": {"log_moment_slope_with_log_volume": 2.66, "hydrostatic_bulk_modulus_GPa": 111}, "structure": {"cell": {"a": 4.186, "c": 12.007}, "sites": [["Mg", "2a", 0, 0, 0], ["Mg", "4e", 0, 0, 0.2515], ["Ni", "8g", 0, 0.5, 0.1174], ["Ga", "2b", 0, 0, 0.5]], "relaxed_in": "r²SCAN", "starting_structure": "a calculated one from the Alexandria database"}, "ground_state": {"method": "r²SCAN", "program": "dft", "energy_above_hull_meV_per_atom": 80, "magnetic_order": "ferromagnetic", "kind_of_order_is_decided_in_this_method": false}, "notes_on_the_results": {"notes": ["With 2% less and more volume (steps of 0.02 in ln V), and the shape and atoms relaxed, in the same magnetic order, the pressure changes by +2.32 and −2.12 GPa, which is a bulk modulus of 111 GPa. Each 1% of volume changes a by 0.35% and c by 0.30%.", "The integral of the spin density's size, which is 0.20 μB per atom, changes by −5.77% when squeezed and by +4.87% when stretched, so d ln m/d ln V is 2.66. The net moment changes by −0.055 and +0.043 μB per formula unit.", "Its elastic constants didn't settle whether the structure is mechanically stable, and these results are for it with its symmetry kept.", "The remaining notes are on the crystal's structure and ground state.", "The magnetic order is undecided, since the lowest states are too close to rank with confidence. DFT often gives a metal weak moments that the real one lacks, so this one's may not be real."]}, "run_times": {"this_property": ["r²SCAN relaxation in a fixed cell, 7 runs (8 atoms, 800 k-points, spin-polarised): from 11 s (1 step) to 30 s (3 steps) on 16 vCPUs, summing to 2.3 min."]}}